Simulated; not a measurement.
{"fragment": "cyclo[CH2CHCHCHCHCHCHCH]", "formula": "C8H9", "face": "PtSi(011)", "about": "Part of a network of reactions for the thermal atomic layer deposition of PtSi on itself. The slab was cut from the crystal at rev-vdW-DF2's lattice (a = 5.657, b = 3.626, c = 5.967 Å), and is 8.2 Å thick, with its lowest 50% of atoms held and Si outermost. In rev-vdW-DF2 it had the lowest surface energy of 37 endings of 9 low-index faces that aren't polar, each in its smallest cell, at chemical potentials midway between those of the film's equilibria with its two neighbouring solids. In rev-vdW-DF2's tests of this slab with Cl, CO and an adatom, a finer k-mesh than the energies' moved an energy of adsorption by up to 0.02 eV (1.4%), and more held layers by 0.11 eV (9.7%), where the percentages are of those energies' mean size.", "method": "Plane-wave PAW DFT. rev-vdW-DF2 made the structures and vibrations, from starts that learned potentials proposed, and r²SCAN+rVV10, optB88-vdW and RPBE are single points on those structures. optB88-vdW is close kin to rev-vdW-DF2, so their agreement shows little, and RPBE has no dispersion, so it binds large fragments too weakly. A star marks what is adsorbed. Each fragment is alone in its cell on a clean face, where a film that grows is crowded and rough. Energies are electronic, with no zero-point energy unless they say so. The slab is Pt48Si48, with its lowest 48 atoms held, in a cell of 1.58 nm² by 25 Å, with a dipole correction. Its k-mesh is 2×2 shifted for structures and 2×2 shifted for energies, which are extrapolated from a Gaussian smearing of 0.2 eV. Each energy had a search for lower electronic states. rev-vdW-DF2's also tested for a magnet, and the other methods have spin only where it found one. Free molecules and solids were relaxed in rev-vdW-DF2 too, in cells and meshes of their own, and each method has one cutoff for them and the slab. Atoms count as bonded within 1.22 times the sum of their covalent radii plus 0.1 Å, and hollows of different stacking aren't told apart. Wavenumbers are with the slab held still, so by the reduced mass the stretch of a bond to one of its atoms is too low, by up to about half where that atom is much the lighter.", "search": "The learned potential PET-MAD relaxed 112 starts, which were made by docking it at random sites. It then tried 96 changes to the lowest. Another learned potential relaxed 144 more starts. DFT relaxed 5 of the proposed structures.", "known_errors": ["Against 9 binding energies of H, O and small molecules on Ru, Rh and Ir, derived from measurements, the mean absolute error was 0.33 eV (29% of the mean size) in rev-vdW-DF2, 0.49 (43%) in r²SCAN+rVV10, 0.33 (29%) in optB88-vdW and 0.29 (25%) in RPBE. In rev-vdW-DF2, all of them were too strong. RPBE's error is mostly that of NH₃ and two alkanes, which it binds too weakly or not at all. In rev-vdW-DF2, 7 differences between them of over 0.2 eV (0.61 on average) were 25% off, and 100% had the right sign. So rev-vdW-DF2 missed our pass mark (0.2 eV and 25%, with differences under 50% off and 85% right in sign). Trends between faces are barely tested. No measured case had a halogen, a precursor or a large ligand, or was on Mo or a compound.", "A random 75 early fragments were searched again, about three times as hard and from another seed. In rev-vdW-DF2 that found a state over 0.1 eV lower (3% of a mean formation energy) in 6 of them, by at most 0.8 eV. The larger ones among them had had about 50 to 65 starts on PET-MAD, where later ones have 112."], "first_starts_that_became_something_else_on_PET-MAD": {"[CH]1[CH][CH][CH]2[CH2][CH]2[CH][CH]1*": 5, "[CH]1[CH][CH][CH]2[CH][CH]2[CH2][CH]1*": 3, "[CH]1[CH][CH]2[CH][CH][CH2][CH]2[CH]1*": 2, "[CH]1[CH][CH2][CH]2[CH][CH][CH]2[CH]1*": 2, "others": 1}, "formation_energy_eV": {"reaction": "8 CH4(g) → cyclo[CH2CHCHCHCHCHCHCH]* + 11.5 H2(g)", "rev-vdW-DF2": 7.57, "r²SCAN+rVV10": 8.39, "optB88-vdW": 7.5, "RPBE": 10.08, "range": "2.58 eV, 31% of their mean size (0.89 eV without RPBE)", "signs": "agree"}, "in_rev-vdW-DF2": {"bonded": "C to 1 Si (×2); C to 1 Pt", "bonds_to_the_slab_Å": {"C1–Si(s)": [1.96], "C7–Pt(s)": [2.28], "C12–Si(s)": [1.94]}, "own_bonds_Å": {"C1–C3": 1.49, "C3–C5": 1.35, "C5–C7": 1.47, "C7–C9": 1.54, "C9–C12": 1.53, "C12–C14": 1.49, "C1–C16": 1.5, "C14–C16": 1.35}, "bader_charge_e": -1.17, "bader_charges_e": {"C1": -0.55, "C3": -0.04, "C5": -0.03, "C7": -0.1, "C9": 0.04, "C12": -0.57, "C14": -0.04, "C16": -0.04}, "work_function_eV": {"clean": 5.07, "with_it": 4.72}, "d_band_centre_of_the_bonded_atoms_when_clean_eV": -3.52, "largest_move_of_a_slab_atom_Å": 0.21, "poses_and_their_eV_above_it_on_the_structures_mesh": [["C to 1 Si (×2); C to 1 Pt", 0.0], ["C to 1 Si (×2)", 0.1], ["C to 1 Si (×2); C to 1 Pt", 0.16], ["C to 1 Si (×3)", 0.17], ["C to 1 Si (×2); C to 1 Pt", 0.32]], "structure_Å": "C1 0.00 0.00 1.95; H2 0.36 1.01 2.22; C3 1.05 -0.98 2.35; H4 1.93 -0.53 2.82; C5 1.11 -2.29 2.03; H6 2.05 -2.81 2.25; C7 0.07 -3.09 1.37; H8 0.49 -4.09 1.15; C9 -1.23 -3.31 2.17; H10 -1.55 -4.35 1.98; H11 -1.00 -3.23 3.25; C12 -2.44 -2.42 1.86; H13 -3.34 -2.89 2.27; C14 -2.43 -0.99 2.26; H15 -3.42 -0.61 2.52; C16 -1.46 -0.04 2.31; H17 -1.83 0.95 2.57; Si(s) -0.06 0.02 0.00; Pt(s) -0.24 -2.33 -0.76; Si(s) -2.56 -2.53 -0.07"}, "run_times": ["a search for a fragment's poses with the learned potential PET-MAD (113 atoms): 993 s on 16 vCPUs (Intel Xeon).", "relaxations with a learned potential, and not DFT (113 atoms): 32 s on one shared H100.", "rev-vdW-DF2 relaxation of a slab, 6 runs (96 to 113 atoms): 43 to 463 s each on 16 vCPUs (AMD EPYC, Intel Xeon).", "rev-vdW-DF2 single point on a slab, with a search for lower electronic states, 4 runs (96 to 113 atoms): 25 to 462 s each on 16 vCPUs (AMD EPYC).", "r²SCAN+rVV10 single point on a slab, with a search for lower electronic states, 2 runs (96 to 113 atoms): 137 to 158 s each on 16 vCPUs (AMD EPYC).", "optB88-vdW single point on a slab, with a search for lower electronic states, 2 runs (96 to 113 atoms): 42 to 49 s each on 16 vCPUs (AMD EPYC).", "RPBE single point on a slab, with a search for lower electronic states, 2 runs (96 to 113 atoms): 25 to 30 s each on 16 vCPUs (AMD EPYC).", "rev-vdW-DF2 force constants of an adsorbate by finite differences in the DFT code, 3 runs (113 atoms): 562 to 1,449 s each on 16 vCPUs (AMD EPYC)."]}